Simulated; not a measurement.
{"formula": "Nb3IrN", "space_group": "Cmcm", "property": "orbital make-up of the electronic states", "method": {"name": "r²SCAN, with Löwdin's projections of the states", "program": "our DFT code", "known_error": "In our tests on 61 crystals, our DFT code and VASP agreed within 0.05 eV on a centre and 1 point on a share nine times in ten, but another choice of orbitals often changes a share by 10 to 60% of itself, and typically moves a centre by 0.1 eV, or by 0.3 for an early metal's d and 0.7 for a metal's p."}, "notes": ["Our DFT code projects the states on free atoms' orbitals, made orthogonal by Löwdin's method, and our own script averages over energy, so counts and shares are approximate.", "A shell's centre is the mean energy of the middle 80% of its filled states, over all its element's atoms, and its marks are the means around their 10% and 90% points. Its count includes its share of the bonds, so a formally empty shell has one too.", "What a shell has below the lowest energy that is counted, as in the 2s bands of N, O and F, is left out, so its count can be short.", "Energies are from the Fermi level, and states are counted down to −12 eV. A shell may have gaps between its marks, so its centre is a mean and needn't be a level. Weight in a distant band can pull a mark far out, and the centre too.", "Densities of states are of both spins, and are converged to about 5%, except beside narrow peaks and in dips. Those at the Fermi level are averaged over about 0.1 eV, so beside a steep edge they take in its tail.", "The rest of the states lies in shells that aren't named, such as most elements' outer s, or in no orbital, as between the atoms. Most metals' empty p shells aren't projected on, so their neighbours' counts and shares take in part of that weight.", "These states are calculated without spin–orbit coupling, which would split Ir 5d."], "structure": {"cell": {"a": 3.088, "b": 11.053, "c": 8.612}, "sites": [["Nb", "4c", 0, 0.0384, 0.25], ["Nb", "8f", 0, 0.3707, 0.0468], ["Ir", "4c", 0, 0.7455, 0.25], ["N", "4a", 0, 0, 0]], "relaxed_in": "r²SCAN", "starting_structure": "a calculated one from the Alexandria database"}, "values": {"filled_shells": {"Nb 4d": {"electrons_per_atom": 3.9, "centre_eV": -3.0, "lower_mark_eV": -6.5, "upper_mark_eV": -0.5}, "Ir 5d": {"electrons_per_atom": 7.8, "centre_eV": -3.66, "lower_mark_eV": -4.8, "upper_mark_eV": -1.6}, "N 2p": {"electrons_per_atom": 4.0, "centre_eV": -6.3, "lower_mark_eV": -7.3, "upper_mark_eV": -3.8}}, "states_at_the_fermi_level_per_eV_per_atom": 0.71, "mean_states_per_eV_per_atom_in_ranges_from_the_fermi_level": {"−1.5 to 0 eV": 0.6, "−0.3 to 0 eV": 0.64, "0 to 0.3 eV": 0.71, "0 to 1.5 eV": 0.77}, "shares_at_the_fermi_level_percent": {"Nb 4d": 74, "Ir 5d": 16, "N 2p": 2, "the rest": 7}, "states_at_the_fermi_level_per_eV_per_atom_of_its_element": {"Nb 4d": 0.89, "Ir 5d": 0.58, "N 2p": 0.072}}, "ground_state": {"method": "r²SCAN", "program": "our DFT code", "energy_above_hull_meV_per_atom": 62, "magnetic_order": "none"}, "notes_on_the_results": {"notes": ["Within 1.5 eV of the Fermi level the density of states, per eV and atom and averaged over about 0.1 eV, is highest (1.00) at +1.20 eV. Within 1.5 eV of the Fermi level it is lowest (0.45) at −0.95 eV."]}, "run_times": {"this_property": ["Our DFT code, r²SCAN single point with density of states (10 atoms, 576 k-points, 3,872-point k-mesh for the density of states): 36 s on 16 vCPUs (AMD EPYC)."]}}